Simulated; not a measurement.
{"material": "C2/m Ni₃Sn₄(100) on P-3m1 Sc₂C(01-11)", "family": "joints between two conductors", "design": {"substrate": "Sc2C", "film": "Ni3Sn4", "fit": 1}, "method": "One abrupt interface between two stoichiometric slabs in vacuum, at 0 K, with the film strained to the substrate. Indices are on the axes of each space group's standard setting. Each crystal was relaxed beforehand in r²SCAN+rVV10 in VASP. The learned potential PET-MAD ranked its faces and endings, and with D3 chose the arrangement, and but for magnetic metals and some other magnets set the film's thinning and inner displacements and each slab's far face, which DFT holds as they are. r²SCAN+rVV10 in our DFT code (PAW, 480 eV, dipole correction) relaxed up to 6 Å on each side of the interface, and the same atoms of each slab alone, for up to three pairs of endings. The values are those of the pair with the highest work of separation less the cost of its two cuts, which is the potential's less what the bare slabs gain in DFT.", "check_against_measurements": {"summary": "The works were compared with published values for 30 pairs. The 6 pairs of solid elements, whose values rest on estimated surface energies, were 0.27 J/m² off (root mean square), but the 24 of a metal on a carbide, nitride or boride, mostly measured as liquid drops and then raised by 28% (the median by which the solid metals' calculated surface energies exceed their liquids' measured surface tensions), were 1.3 J/m² too high on average, and their differences hardly beat predicting none (1.15 against 1.26 J/m²). The work functions of 41 faces, nearly all of elements, were 0.31 eV off, and 0.11 eV too low on average. Works between other compounds, and the distance, are unchecked. About a fifth of the library was added after this comparison: most of its magnets, ordered alloys and semimetals, every crystal of over 24 atoms, and those with Pr, Nd or a noble gas.", "properties": {"work of separation": {"bar": "missed, with an error in a change of 1.18 J/m², against a bar of 0.45 and 1.44 for predicting no change", "least_change_taken_as_resolved": "1.45 J/m²"}, "contact potential": {"bar": "missed, with an error in a change of 0.41 eV, against a bar of 0.30 and 0.82 for predicting no change", "least_change_taken_as_resolved": "0.45 eV"}}}, "warnings": ["Nothing tests how far the two crystals would react in time, or whether this interface could be grown. Other faces, endings or oxygen contents can give very different values."], "substrate": {"formula": "Sc2C", "space_group": "P-3m1", "lattice_lengths_A": [3.322, 3.322, 5.645], "face": "(01-11)", "cells_in_the_ending": 1, "outer_planes_before_relaxing": "ScC, Sc at 0.6 Å, ScC at 2.7 Å", "on_the_relaxed_bare_face": "each element's outermost atom lies at a depth of 0.0 Å for Sc and 0.3 Å for C", "bare_work_function_eV": 3.16}, "film": {"formula": "Ni3Sn4", "space_group": "C2/m", "lattice_lengths_A": [12.135, 4.041, 5.201], "face": "(100)", "cells_in_the_ending": 1, "outer_planes_before_relaxing": "Ni, Sn at 0.8 Å, Sn at 2.0 Å, Ni at 2.5 Å", "on_the_relaxed_bare_face": "each element's outermost atom lies at a depth of 0.0 Å for Ni and 0.6 Å for Sn", "note": "The lattice lengths are the unstrained crystal's, and the bare levels the strained film's.", "bare_work_function_eV": 4.2}, "fit": "2 cells of Ni₃Sn₄(100) on 2 of Sc₂C(01-11), with [01-1] along [1-213], in 42.1 Å² and 58 atoms; the film is strained by +0.9% and −0.7% in the plane and +0.0% along its normal", "values": {"work_of_separation_J_per_m2": 3.03, "shortest_distance_across_A": 1.87, "contact_potential_eV": 1.05}, "standard_errors": {}, "definitions": {"work_of_separation_J_per_m2": "The energy to part the interface into two relaxed slabs, with the film still strained.", "shortest_distance_across_A": "The shortest distance between an atom of the substrate and one of the film.", "contact_potential_eV": "The film's work function less the substrate's, on the bare faces that join."}, "search": ["the learned potential PET-MAD, with D3's dispersion, relaxed 48 placings of 3 pairs of endings, and has a work of separation of 3.16 J/m² for this one", "Sc₂C ends, before relaxing and in one cell of its face, in ScC, Sc at 0.6 Å, ScC at 2.7 Å", "Ni₃Sn₄ ends, before relaxing and in one cell of its face, in Ni, Sn at 0.8 Å, Sn at 2.0 Å, Ni at 2.5 Å"], "other_endings": ["in the same DFT with Ni₃Sn₄ ending in Sn, Ni at 0.8 Å, Sn at 1.7 Å, Sn at 2.9 Å, which ranks 0.62 J/m² behind: contact potential +1.25 eV and work of separation 2.31 J/m², with a bare work function of 4.40 eV for Ni₃Sn₄ and Ni–C nearest across (its joined cell's furthest atom, of Ni, moved 0.47 Å)", "in the same DFT with Ni₃Sn₄ ending in Sn, Ni at 0.5 Å, Ni at 1.3 Å, Sn at 1.8 Å, which ranks 0.79 J/m² behind: contact potential +1.23 eV and work of separation 2.13 J/m², with a bare work function of 4.39 eV for Ni₃Sn₄ and Sn–C nearest across (its joined cell's furthest atom, of Ni, moved 0.35 Å)"], "bonding": "shortest distance across 1.87 Å (Ni–C, the film's atom first); contacts within 1.17 times their covalent radii and 0.7 Å of both atoms' shortest: Ni–C 2.4 per nm² at 1.87 Å, Ni–Sc 7.1 per nm² at 2.48–2.92 Å, Sn–Sc 16.6 per nm² at 2.84–3.47 Å", "structure": {"cell_A": [[-1.661, 6.336, 0.0], [-6.644, 0.0, 0.0], [0.0, 0.0, 35.84]], "symbols": "Sc C Sc Sc C Sc Sc C Sc Sc C Sc Sc C Sc Sc C Sc Sc C Sc Sc C Sc Sc C Sc Sc C Sc Sn Sn Ni Ni Sn Sn Ni Sn Sn Ni Ni Sn Sn Ni Sn Sn Ni Ni Sn Sn Ni Sn Sn Ni Ni Sn Sn Ni", "substrate_atoms": 30, "positions_from_the_learned_potential_A": [[-6.65, 0.49, 6.64], [-6.65, 5.44, 6.91], [-1.66, 3.89, 7.1], [-6.64, 5.52, 9.14], [-1.66, 3.96, 9.34], [-6.65, 2.43, 9.6], [-1.66, 4.15, 11.59], [-6.64, 2.61, 11.88], [-1.66, 1.08, 12.18], [-6.64, 2.79, 14.12], [-1.67, 1.32, 14.42], [-1.69, 6.09, 14.63], [-1.64, 1.34, 16.77], [-4.96, 6.11, 16.78], [-6.62, 4.59, 16.83], [-3.33, 0.49, 6.64], [-3.33, 5.44, 6.91], [-4.99, 3.89, 7.1], [-3.32, 5.52, 9.14], [-4.98, 3.96, 9.34], [-3.32, 2.43, 9.6], [-4.98, 4.15, 11.59], [-3.32, 2.61, 11.88], [-4.98, 1.08, 12.18], [-3.33, 2.81, 14.17], [-4.99, 1.28, 14.43], [-4.95, 6.09, 14.64], [-5.05, 1.34, 16.78], [-1.66, 6.12, 16.81], [-3.21, 4.68, 17.35], [-6.79, 5.03, 29.2], [-6.27, 2.09, 28.27], [-4.23, 0.54, 27.49], [-1.77, 1.2, 26.76], [-8.03, 5.98, 26.31], [-7.39, 2.96, 25.14], [-0.9, 0.53, 24.27], [-2.71, 4.43, 23.44], [-2.1, 1.45, 22.27], [-1.73, 6.23, 21.73], [-1.77, 3.7, 21.04], [-6.32, 2.16, 20.32], [-7.45, 5.55, 19.39], [-5.16, 6.25, 18.61], [-2.64, 1.86, 29.2], [-3.78, 5.26, 28.27], [-1.74, 3.71, 27.49], [-5.92, 4.36, 26.76], [-3.87, 2.81, 26.31], [-4.9, 6.12, 25.14], [-5.06, 3.7, 24.27], [-5.2, 1.25, 23.43], [-6.28, 4.59, 22.29], [-4.22, 3.04, 21.75], [-4.25, 0.54, 21.05], [-3.85, 5.29, 20.45], [-3.33, 2.33, 19.33], [-1.07, 3.15, 18.53]], "relaxed_positions_A": [[-6.65, 0.49, 6.64], [-6.65, 5.44, 6.91], [-1.66, 3.89, 7.1], [-6.64, 5.52, 9.14], [-1.66, 3.96, 9.34], [-6.65, 2.43, 9.6], [-1.66, 4.15, 11.59], [-6.64, 2.61, 11.88], [-1.66, 1.08, 12.18], [-6.64, 2.78, 14.14], [-1.65, 1.29, 14.41], [-1.67, 6.09, 14.66], [-1.65, 1.35, 16.82], [-4.95, 6.14, 16.8], [-6.61, 4.61, 16.94], [-3.33, 0.49, 6.64], [-3.33, 5.44, 6.91], [-4.99, 3.89, 7.1], [-3.32, 5.52, 9.14], [-4.98, 3.96, 9.34], [-3.32, 2.43, 9.6], [-4.98, 4.15, 11.59], [-3.32, 2.61, 11.88], [-4.98, 1.08, 12.18], [-3.33, 2.79, 14.18], [-4.99, 1.27, 14.41], [-4.96, 6.08, 14.67], [-5.02, 1.34, 16.81], [-1.65, 6.14, 16.85], [-3.21, 4.71, 17.37], [-6.76, 5.03, 29.3], [-6.24, 2.09, 28.37], [-4.2, 0.54, 27.59], [-1.74, 1.19, 26.86], [-8.0, 5.97, 26.41], [-7.36, 2.95, 25.24], [-0.87, 0.52, 24.36], [-2.68, 4.41, 23.52], [-2.08, 1.44, 22.35], [-1.71, 6.22, 21.83], [-1.76, 3.7, 21.11], [-6.3, 2.15, 20.38], [-7.48, 5.58, 19.46], [-5.15, 6.26, 18.66], [-2.61, 1.86, 29.3], [-3.75, 5.26, 28.37], [-1.71, 3.71, 27.59], [-5.89, 4.36, 26.86], [-3.84, 2.81, 26.41], [-4.87, 6.12, 25.24], [-5.03, 3.69, 24.36], [-5.16, 1.24, 23.51], [-6.26, 4.58, 22.36], [-4.19, 3.04, 21.84], [-4.23, 0.54, 21.12], [-3.84, 5.28, 20.48], [-3.35, 2.34, 19.39], [-1.07, 3.16, 18.62]], "largest_force_eV_per_A": 0.058}, "run_times": ["structure search with the learned potential PET-MAD and D3 (58 atoms): 166 s on 16 vCPUs (AMD EPYC).", "r²SCAN+rVV10 relaxation of a slab in our DFT code, 7 runs (28 to 58 atoms): 55 to 401 s each on 16 vCPUs (AMD EPYC).", "r²SCAN+rVV10 single point of a slab in our DFT code, 7 runs (28 to 58 atoms): 29 to 188 s each on 16 vCPUs (AMD EPYC, Intel Xeon)."]}